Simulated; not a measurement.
{"formula": "RbPaS3", "space_group": "Pm-3m", "property": "point defect", "of": {"defect": "W on Pa's site"}, "method": {"name": "HSE06 supercell at one k-point, with the atoms held where r²SCAN+rVV10 left them after a search in PBEsol, and corrected for its size", "program": "VASP 6.6.1, with our DFT code for the band gap and the permittivities, and pydefect 0.10.1 for the correction"}, "notes": ["Charges from +1 to −3 were calculated, in a supercell of 50 atoms whose images lie 11.7 Å apart. There, at one mean-value k-point, away from Γ, VASP relaxed 20 defect structures with PBEsol, and then, with r²SCAN+rVV10, the best at each charge that the defect held. A relaxation stops, often at its first step in the second functional, once it is predicted to gain under 4 meV more in the first or 8 meV in the second, and that gain is counted. One that runs out of steps may have up to 50 meV left. The size correction (after Kumagai and Oba) uses a static permittivity of 26.", "Each charge's spin was chosen at a k-point that splits degenerate levels, and in PBEsol unless another came close there, so a higher one may be the true one. Only the nearest neighbours are listed, so longer bonds may be left out.", "The remaining notes are on the crystal's structure and ground state.", "Few compounds of Pa have been made, so a missing competing phase is likelier than usual.", "The gap in r²SCAN+rVV10 is typically 20 to 30% too narrow, by our tests.", "With spin–orbit coupling a gap in r²SCAN+rVV10 is usually too narrow, so it needn't be nearer the real one than the gap without."], "caution": "Some of these results are doubtful; see the notes after them.", "values": {"host_band_gap_eV": 2.12, "stable_charges": [1, 0, -1, -2], "transition_levels": [{"charges": "+1/0", "above_valence_band_eV": 0.74, "below_conduction_band_eV": 1.38}, {"charges": "0/-1", "above_valence_band_eV": 0.81, "below_conduction_band_eV": 1.32}, {"charges": "-1/-2", "above_valence_band_eV": 1.02, "below_conduction_band_eV": 1.1}]}, "structure": {"cell": {"a": 5.238}, "sites": [["Rb", "1a", 0, 0, 0], ["Pa", "1b", 0.5, 0.5, 0.5], ["S", "3c", 0, 0.5, 0.5]], "relaxed_in": "r²SCAN+rVV10", "starting_structure": "a calculated one from the Open Quantum Materials Database"}, "ground_state": {"method": "r²SCAN+rVV10", "program": "our DFT code", "energy_above_hull_meV_per_atom": 0, "magnetic_order": "none"}, "notes_on_the_results": {"notes": ["VASP then ran HSE06 on four of the defect's structures and on the perfect cell, with the atoms held. Those are the states that were stable in r²SCAN or might become so, with any other spin that lay lowest in PBEsol but that neither of the two could hold, and the hybrid hasn't tested any other charge. The valence-band top is the perfect cell's highest level, moved by r²SCAN's step from its k-point to the true top, and the gap of 2.1 eV is HSE06's by our DFT code. These values leave out spin–orbit coupling, which narrows the ground state's gap by 0.28 eV.", "As the Fermi level rises through the gap, the defect's charge goes from +1 to 0, then −1, then −2. (+1/0) lies 0.74 eV above the valence-band top and 1.38 eV below the conduction-band bottom. (0/−1) lies 0.81 eV above the valence-band top and 1.32 eV below the conduction-band bottom. (−1/−2) lies 1.02 eV above the valence-band top and 1.10 eV below the conduction-band bottom.", "Counting from the valence-band top, the study from r²SCAN+rVV10's energies, in the same gap, has (+1/0) at 0.77 eV; (0/−1) at 0.90 eV; (−1/−2) at 1.12 eV.", "At a charge of +1, it has 6 S at 2.27 to 2.66 Å, where Pa had 6 S at 2.62 Å. At a charge of 0, with one unpaired electron and 80% of the atoms' spin on one W, it has 6 S at 2.32 to 2.54 Å, where Pa had 6 S at 2.62 Å. At a charge of −1, with two unpaired electrons and 80% of the atoms' spin on one W, it has 6 S at 2.44 to 2.51 Å, where Pa had 6 S at 2.62 Å. At a charge of −2, with three unpaired electrons and 77% of the atoms' spin on one W, it has 6 S at 2.50 Å, where Pa had 6 S at 2.62 Å.", "Where W has a partly filled d or f shell, its levels are less sure, since its structures and spins come from semilocal functionals, and a hybrid too can misplace such a shell. Much of the conduction-band bottom lies on Pa, whose 5f levels r²SCAN+rVV10 misplaces, so the defect's levels are less sure than usual.", "The charges 0 and −1 are stable by 0.10 eV at most, which is within this method's error, so they may not all be stable."], "on_the_method": {"known_error": "Twenty donors' levels were 0.13 eV from measured ones on average, but the eight deeper than 0.1 eV were 0.3 off and the worst 1.2."}}, "run_times": {"this_property": ["Our DFT code, r²SCAN single point, 2 runs (5 atoms): 4 s (54 k-points) and 6 s (256 k-points) on 4 vCPUs (AMD EPYC).", "Our DFT code, r²SCAN single point with band energies, 3 runs (5 atoms): from 4 s (54 k-points, bands at 9 k-points) to 6 s (128 k-points, bands at 4 k-points) on 4 vCPUs, summing to 16 s.", "Our DFT code, HSE06 single point (5 atoms, 54 k-points): 8 s on 16 vCPUs (Intel Xeon).", "Our DFT code, r²SCAN DFPT Γ-point phonons, permittivity and Born charges with their ground state (5 atoms, 5×5×5 k-mesh, 6×6×6 k-mesh for the field's response in a reduced basis, 10×10×10 k-mesh for the sum of the electric susceptibility): 2.3 min on 4 vCPUs (Intel Xeon).", "pydefect, finite-size charge corrections, 23 runs: 1 to 3 s each on 4 vCPUs (AMD EPYC), summing to 44 s.", "Its runs, timed or not, include those on the perfect crystal, and the semilocal search for the defect's structures."]}}